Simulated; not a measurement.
{"step": "Si–H + H′₂ → Si–H′ + HH′", "site": "a dangling bond on Si, backed by three Si", "place": "0.5 Å into the Si from interface 2, the lower (001) face of Si under HfSiO₄", "stack": "HfSiO₄ on Si(001)", "series": ["a molecule that takes the H off one passivated site (at H126, a dangling bond on Si, backed by three Si) in a stack of HfSiO₄ on Si(001), by the molecule", "the step X–H + H′₂ → X–H′ + HH′ (X is the site's own atom), at the dangling bonds in a stack of HfSiO₄ on Si(001)"], "model": "The clean cell has 234 atoms and is 10.9 × 10.9 Å in the plane. It repeats 17 Å of Si and 16 Å of amorphous HfSiO₄, with no vacuum. The cell is a periodic stack of 17 Å of Si(001), at its own r²SCAN lattice in the plane, and 16 Å of amorphous HfSiO₄, of about 5.5 g/cm³. The channel's two faces have 24 Si–O and 4 Si–H bonds, and 2 Si–Si between their own atoms. The film has just enough oxygen to close every shell. The learned potentials NEP89 and PET-MAD melted the film and cooled it over about 160 ps, with restraints that kept the faces' chosen bonds, the layers and a small dipole, and kept it from crystallising. It was chosen from several such quenches for a clean gap and a weak field in the channel, in r²SCAN. r²SCAN made and undid 24 defects in it, to let it settle, and relaxed its atoms and its period. A real interface has many local structures, and this is only one model.", "method": "Plane-wave PAW DFT in our DFT code, with waves that fade out about a cutoff of 510 eV and end at 561, the one k-point (¼, ¼, ¼) and 0.01 eV of Gaussian smearing. A model of springs sketched routes for this step, with its possible partners and the sides from which they meet. A learned potential followed those, and proposed 2 routes. The meta-GGA r²SCAN took a single point at each one's top, and relaxed the ends of each, with all atoms free in a fixed lattice. It ran a climbing-image nudged elastic band of five inner images on 2 of them, and the one with about the lowest top is given, with a preference for the named bonds and for low ends. The screened hybrid HSE06 then relaxed that route's ends and band again. The values in the double range-separated hybrid HISS are single points on HSE06's structures. The values in r²SCAN+rVV10 and the GGA RPBE are single points on r²SCAN's structures. The periodic images of each stage's fitted dipole are removed by this study's own model of layered dielectrics. Every functional's start, top and end were solved with a search for lower electronic states. This is one step at one site of one model, and another mechanism can be lower. The energies have no vibrations, tunnelling or temperature.", "known_errors": "Against 10 measured activation energies of H₂'s reaction with dangling bonds and of the H's loss, with zero-point terms, HSE06 was 0.35 eV off on average (16% of their size). That missed our marks, but beat predicting no change between like cases. The others' mean misses were: HISS 0.36 eV (17%), r²SCAN 0.39 eV (18%). At the Si and Ge of a channel, its barriers counted from H₂ in the gas were on average 0.33 eV too low (21%), and its energies to free an H atom 0.48 eV too high (18%). Some of the measured barriers count from H₂ dissolved in the oxide, which could move that first error by 0.1 eV (6%) either way. Those are all in Si, SiGe, SiC or SiO₂, and no other material's, passivant's or step's energy was checked. In 162 cases drawn at random, a wider search from another seed found a top over 0.1 eV lower in r²SCAN for 11, by up to 1.05 eV (65% of its barrier). In 124 cases, VASP's r²SCAN barrier on the same structures differed by 0.01 eV on average (0.9%).", "conventions": "The reaction energy is the end's less the start's. Each is this route's own local minimum, with the reactants or the products side by side, and their lowest form can lie well under it. Atoms keep their numbers in the clean stack, but for added ones and the site's own H, which follow those, and z runs across the layers. Each near atom is given in one periodic image, so a bond may cross the cell's edge. An IAO charge is an atom's charge in our DFT code's intrinsic atomic orbitals.", "bonds_in_HSE06": {"broken": ["Si8–H235", "H236–H237"], "formed": ["Si8–H236", "H235–H237"]}, "barrier_eV": {"HSE06": 2.45, "HISS": 2.64, "r²SCAN": 2.44, "r²SCAN+rVV10": 2.44, "RPBE": 2.28}, "reverse_barrier_eV": {"HSE06": 2.48, "HISS": 2.67, "r²SCAN": 2.45, "r²SCAN+rVV10": 2.45, "RPBE": 2.34}, "reaction_energy_eV": {"HSE06": -0.04, "HISS": -0.03, "r²SCAN": -0.02, "r²SCAN+rVV10": -0.01, "RPBE": -0.06}, "eV over the neutral passivated site alone and H₂ in the gas": {"start": {"HSE06": 0.24, "HISS": 0.2, "r²SCAN": 0.16, "r²SCAN+rVV10": 0.06, "RPBE": 0.48}, "top": {"HSE06": 2.68, "HISS": 2.83, "r²SCAN": 2.6, "r²SCAN+rVV10": 2.49, "RPBE": 2.77}, "end": {"HSE06": 0.2, "HISS": 0.16, "r²SCAN": 0.15, "r²SCAN+rVV10": 0.05, "RPBE": 0.42}}, "agreement_of_the_functionals": {"spread_of_the_barrier": "0.36 eV, or 15% of HSE06's barrier", "all_give_the_reaction_energy_one_sign": true}, "paths": {"HSE06": {"distance_along_it_angstrom": [0.0, 0.46, 0.83, 3.05, 5.44, 7.72, 8.48], "uncorrected_energy_eV": [0.0, 0.01, 0.02, 0.45, 2.45, -0.01, -0.04], "lengths_angstrom": {"Si8–H235": [1.49, 1.49, 1.49, 1.49, 1.73, 2.71, 2.84], "Si8–H236": [3.24, 3.16, 3.14, 2.88, 1.7, 1.48, 1.48], "H235–H237": [2.7, 2.54, 2.63, 2.0, 1.19, 0.74, 0.75], "H236–H237": [0.74, 0.74, 0.74, 0.74, 0.97, 2.54, 2.56]}}, "r²SCAN": {"distance_along_it_angstrom": [0.0, 1.06, 2.41, 4.6, 6.22, 7.9, 9.71], "uncorrected_energy_eV": [0.0, 0.0, 0.1, 0.77, 2.44, 0.13, -0.02], "lengths_angstrom": {"Si8–H235": [1.49, 1.49, 1.49, 1.49, 1.73, 2.7, 2.9], "Si8–H236": [3.33, 3.04, 2.99, 2.78, 1.7, 1.48, 1.48], "H235–H237": [2.75, 3.08, 2.2, 1.77, 1.17, 0.74, 0.74], "H236–H237": [0.74, 0.74, 0.74, 0.74, 0.98, 2.18, 2.53]}}}, "hydrogen's_vibrations_in_r²SCAN": {"moving_atoms_with_all_others_held": ["H235", "H236", "H237"], "harmonic_modes_per_cm": {"start": [181, 258, 317, 337, 559, 583, 622, 2147, 4396], "top": ["1563i", 194, 447, 554, 1120, 1148, 1396, 1878, 2029], "end": [163, 232, 274, 292, 504, 608, 646, 2174, 4373]}, "zero_point_energy_to_add_eV": {"barrier": {"H": -0.039, "D": -0.028}, "reverse_barrier": {"H": -0.031, "D": -0.022}, "reaction_energy": {"H": -0.008, "D": -0.006}}}, "rates": {"about": "Estimates as (kT/h) exp(−barrier/kT), with any zero-point term above, and with no entropy or tunnelling. They are for atoms that already lie as at that end, so the supply of a reactant isn't in them. A barrier under 0.15 eV has none, nor has a path with no top between its ends, or an end that is held or that lies over a dip. The isotope ratio is from the harmonic partition functions of the modes above. An error of 0.1 eV is a factor of 18 at 125 °C, and of 6 at 400 °C.", "forward at 125 °C": {"log10_per_second": {"HSE06": -17.6, "HISS": -20.0, "r²SCAN": -17.5, "r²SCAN+rVV10": -17.5, "RPBE": -15.4}, "spread_in_decades": 4.6, "rate_over_that_with_D_for_every_moving_H": 2.6}, "forward at 400 °C": {"log10_per_second": {"HSE06": -4.9, "HISS": -6.3, "r²SCAN": -4.8, "r²SCAN+rVV10": -4.8, "RPBE": -3.6}, "spread_in_decades": 2.7, "rate_over_that_with_D_for_every_moving_H": 2.2}, "reverse at 125 °C": {"log10_per_second": {"HSE06": -18.1, "HISS": -20.5, "r²SCAN": -17.7, "r²SCAN+rVV10": -17.7, "RPBE": -16.3}, "spread_in_decades": 4.2, "rate_over_that_with_D_for_every_moving_H": 2.5}, "reverse at 400 °C": {"log10_per_second": {"HSE06": -5.2, "HISS": -6.6, "r²SCAN": -5.0, "r²SCAN+rVV10": -5.0, "RPBE": -4.1}, "spread_in_decades": 2.5, "rate_over_that_with_D_for_every_moving_H": 2.2}}, "electrons_in_HSE06": {"gap of Si, eV": 1.13, "start": {"iao_charges": {"H235": -0.06, "H236": -0.04, "H237": 0.04, "Si8": 0.07}}, "top": {"iao_charges": {"H235": -0.23, "H236": -0.05, "H237": 0.17, "Si8": 0.29}, "localised orbitals over the valence edge of Si": [{"eV": -0.19, "spin": "both", "filling": 1.0, "largest_shares": {"Si5": 0.16, "H235": 0.12, "Si8": 0.1, "Si15": 0.06}}]}, "end": {"iao_charges": {"H235": -0.04, "H236": -0.06, "H237": 0.04, "Si8": 0.07}}}, "ends_in_HSE06": {"start": [{"atom": "H235", "bonds_angstrom": {"Si8": 1.487}}, {"atom": "H236", "bonds_angstrom": {"H237": 0.744}}, {"atom": "H237", "bonds_angstrom": {"H236": 0.744}}, {"atom": "Si8", "bonds_angstrom": {"H235": 1.487, "Si15": 2.337, "Si16": 2.349, "Si5": 2.412}, "bond_angles_degrees": [102.7, 109.2, 110.5, 110.7, 111.1, 112.3]}], "end": [{"atom": "H235", "bonds_angstrom": {"H237": 0.745}}, {"atom": "H236", "bonds_angstrom": {"Si8": 1.484}}, {"atom": "H237", "bonds_angstrom": {"H235": 0.745}}, {"atom": "Si8", "bonds_angstrom": {"H236": 1.484, "Si16": 2.344, "Si15": 2.346, "Si5": 2.396}, "bond_angles_degrees": [103.7, 106.0, 110.1, 111.5, 111.9, 113.2]}]}, "near_atoms_in_HSE06_angstrom": {"start": {"H237": [-0.46, 2.77, -0.93], "H236": [-0.97, 3.21, -0.62], "H235": [-0.37, 0.24, -0.01], "Si8": [-0.8, 0.65, 1.35], "O159": [0.47, -0.34, -2.98], "O188": [-2.01, 0.52, -2.37], "Si16": [0.97, 1.58, 2.59], "Si15": [-1.76, -1.13, 2.52], "O234": [0.96, 2.24, -2.54], "Si5": [-2.62, 2.22, 1.18], "Si140": [-1.11, -0.38, -3.35], "O121": [3.05, -1.95, -0.24], "O123": [-3.18, 2.13, -0.35], "O173": [0.84, -3.47, -1.65], "O125": [-2.94, -2.66, -0.37], "O119": [2.92, 2.73, 0.09], "Si3": [2.93, -2.77, 1.17], "Si7": [-3.38, -2.23, 1.15], "O118": [1.08, 4.35, 0.89], "Hf145": [-3.57, 1.71, -2.28], "Si24": [-0.32, -2.51, 3.8], "Si14": [1.12, -3.81, 2.44], "Si199": [-0.33, -4.63, -1.55], "O124": [-0.75, -4.86, -0.02], "Si22": [-0.36, 2.92, 3.98], "Si23": [-3.09, 0.14, 4.0], "Si13": [-1.73, 4.12, 2.45], "Hf224": [1.52, 3.96, -3.33], "O213": [0.31, 4.96, -2.23], "Si6": [-0.09, 5.4, 1.34], "O180": [-3.38, 3.67, -2.85]}, "top, those over 0.1 Å from the start": {"H237": [0.0, 0.0, 0.0], "H236": [-0.61, 0.7, -0.29], "H235": [0.51, -0.63, 0.87], "Si8": [-0.66, 0.54, 1.4], "O123": [-3.01, 2.17, -0.39]}, "end, those over 0.1 Å from the start": {"H237": [0.29, -2.08, -0.1], "H236": [-0.39, 0.39, -0.03], "H235": [-0.19, -1.9, 0.44], "O123": [-3.06, 2.23, -0.38]}}, "other_routes_in_r²SCAN": ["Its top lies 0.16 eV over the given one's."], "in_a_second_code_eV": {"about": "r²SCAN single points on the same structures, over the start and uncorrected.", "VASP 6.6.1": {"top": 2.44, "end": -0.01}, "our DFT code": {"top": 2.44, "end": -0.02}}, "run_times": ["r²SCAN relaxation in our DFT code (234 atoms): 97 s on 16 vCPUs (AMD EPYC).", "r²SCAN single point with a search for lower states in our DFT code, 4 runs (234 to 236 atoms): 191 to 561 s each on 16 vCPUs (AMD EPYC).", "searches for saddles and their ends with a learned potential, and not DFT (236 atoms): 106 s on one shared H100.", "r²SCAN single point in our DFT code, 2 runs (236 atoms): 57 to 73 s each on 16 vCPUs (Intel Xeon).", "r²SCAN relaxation of a reaction's end in our DFT code, 4 runs (236 atoms): 139 to 405 s each on 16 vCPUs (AMD EPYC 9755, Intel Xeon, Intel Xeon 6975P-C).", "r²SCAN elastic band in our DFT code, 2 runs (236 atoms): 1,164 to 1,292 s each on 16 vCPUs (AMD EPYC).", "HSE06 relaxation in our DFT code (234 atoms): 419 s on 16 vCPUs (AMD EPYC).", "HSE06 single point with a search for lower states in our DFT code (234 atoms): 46 s on one H200.", "HSE06 relaxation of a reaction's end in our DFT code, 2 runs (236 atoms): 18 s each on one H100.", "HSE06 elastic band in our DFT code (236 atoms): 130 s on one H100.", "HSE06 single point with a search for lower states in our DFT code, 3 runs (236 atoms): 48 s each on one H100.", "HISS single point with a search for lower states in our DFT code, 4 runs (234 to 236 atoms): 65 to 94 s each on one H100.", "RPBE single point with a search for lower states in our DFT code, 4 runs (234 to 236 atoms): 95 to 123 s each on 16 vCPUs (AMD EPYC).", "r²SCAN+rVV10 single point with a search for lower states in our DFT code, 4 runs (234 to 236 atoms): 132 to 518 s each on 16 vCPUs (AMD EPYC, Intel Xeon).", "r²SCAN displacements of hydrogen in our DFT code, 3 runs (236 atoms): 600 to 1,067 s each on 16 vCPUs (AMD EPYC, Intel Xeon)."]}